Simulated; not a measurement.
{"formula": "Sc5AgZn4", "space_group": "P4/mmm", "property": "optical response and colour of a metal", "method": {"name": "r²SCAN", "program": "dft", "known_error": "In our tests on 21 metals, its reflectance near 633 nm missed the measured one by 4 percentage points in the median, but by 19 to 28 in copper, TiN and AuAl₂, and in an earlier test by 38 in VN."}, "notes": ["The spectrum is that of independent particles, without local fields or spin–orbit coupling. The free electrons' damping isn't calculated, but taken as 0.1 eV. The transitions between bands are smeared by 0.1 eV, and their lifetimes, which would smooth peaks and dips, are left out.", "A reflectance is a flat surface's at normal incidence, and the colour is that of its mirror reflection in daylight. They and ε are means over polarisations. The film is free-standing and has that mean ε, and the sunlight is AM1.5G. The sphere is far smaller than the wavelength, and a value for a range is a mean over photon energy.", "The lowest plasmon is taken as the first energy at which ε₁ rises through zero with an ε₂ under 2, or under 5 if that zero is sharp. The strongest peak of energy loss can lie far higher. Over 8 eV ε₁ often grazes zero, so the plasmon can be many eV wide, and another zero could have counted. Its energy hasn't been tested against measurement."], "values": {"unscreened_plasma_energy_of_free_electrons_eV": 4.17, "least_unscreened_plasma_energy_over_polarisations_eV": 3.74, "polarisation_of_plasmon_and_onset": "across c", "lowest_plasmon_eV": 12.8, "interband_onset_eV": null, "reflectance_percent": {"450 nm": 45, "550 nm": 46, "633 nm": 48, "650 nm": 49}, "permittivity_at_633_nm": {"ε1": 0.12, "ε2": 15}, "interband_ε2": {"0.5 eV": 33, "0.75 eV": 17, "1 eV": 11, "1.25 eV": 16, "1.5 eV": 19, "2 eV": 14, "3 eV": 10, "5 eV": 7.5}, "colour_CIELAB": {"L*": 74, "a*": 1, "b*": 2, "C*": 2}, "sunlight_absorbed_by_an_opaque_piece_percent": 47, "daylight_through_a_10_nm_film_percent": 32, "width_of_hyperbolic_range_eV": 0.0, "absorption_of_a_small_sphere_in_water_um2_per_um3": {"400 to 700 nm": 20, "700 to 1350 nm": 8.1}, "mean_interband_ε2_from_800_to_2500_nm": 18}, "structure": {"cell": {"a": 3.346, "c": 16.751}, "sites": [["Sc", "1a", 0, 0, 0], ["Sc", "2g", 0, 0, 0.1977], ["Sc", "2g", 0, 0, 0.3949], ["Ag", "1d", 0.5, 0.5, 0.5], ["Zn", "2h", 0.5, 0.5, 0.0996], ["Zn", "2h", 0.5, 0.5, 0.2953]], "relaxed_in": "r²SCAN", "starting_structure": "a calculated one from the Alexandria database"}, "ground_state": {"method": "r²SCAN", "program": "dft", "energy_above_hull_meV_per_atom": 0, "magnetic_order": "none"}, "notes_on_the_results": {"notes": ["The free electrons' plasma energy is 4.17 eV (4.4 across c and 3.7 along c). The plasmon is given for light polarised across c, where the crystal conducts best. That polarisation's ε₁ first rises through zero at 1.13 eV, but with an ε₂ of 12 that is too damped to count as a plasmon. The lowest zero that is sharp, or has little loss, is the plasmon at 12.80 eV.", "Up to 8 eV, the mean ε₂ of the transitions between bands has local peaks of 19 at 1.5 eV and 11 at 6.0 eV. For light polarised across c, the ε₂ of the transitions between bands is already over 1 at 0.3 eV, the lowest energy that is looked at, so no onset is given. A clear window, in which it stays under 1 just above the plasmon, is looked for only where the plasmon lies under 5 eV.", "The absorption of a small sphere of it in water has no strong, clear peak between 0.5 and 5 eV, but rises to 57 μm² per μm³ by 5 eV. The sphere's plasmon needs ε₁ near −3.5 and a small ε₂.", "From 1.72 eV to 1.95 eV, ε₁ is negative for one polarisation and positive for another, and that is the widest of several such stretches. But to count as hyperbolic it has to be larger in size than ε₂ in both, and no such range is 0.05 eV wide. Within that stretch it comes nearest at 1.87 eV, where ε is −0.19 + 15i across c and 0.19 + 15i along c."]}, "run_times": {"this_property": ["r²SCAN single point with independent-particle optics (10 atoms, 324 k-points, 162-point k-mesh for the optics, 144 bands, k·p interpolation between the k-points): 67 s on 4 vCPUs (AMD EPYC)."]}}